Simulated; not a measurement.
{"formula": "TlCdMoF6", "space_group": "P-31c", "property": "relaxed structure and formation energy", "method": {"name": "r²SCAN+U (U = 2.7 eV on Mo)", "program": "our DFT code", "known_error": "On oxides and halides with a U in our tests, it missed measured formation enthalpies by 0.03 eV per atom and volumes by 1% on average. Its competing phases and elements may have used any of our builds. Put on one zero, their energies agreed within 0.13 meV per atom in nine of ten, but about one magnetic run in fifty ended in another state."}, "notes": ["A learned potential took the relaxation's first steps, and DFT finished it. No distortion of lower symmetry was looked for, except any that an order of spins or orbitals brings, so the crystal may be unstable against one.", "The values with spin–orbit coupling rest on a further run, with no atom moved and the spins started along c. All the others leave it out. In our tests on six compounds, our DFT code and VASP differed by 0.01 eV per atom on average in the coupling's effect on the formation energy.", "The hull is built from a list of measured and predicted phases of these elements, in the same method. Most of those were relaxed by a learned potential and then loosely by DFT, which in a few left the potential's cell as it was.", "The energies of the metals with a U, and of O₂, F₂ and Cl₂, each have a shift that is fitted to measured formation enthalpies.", "In our tests on fluorides of Cr and Co, the method favoured the metal's higher valence by about 0.2 eV per metal atom, which bears on the energy above the hull.", "The formation energy is relative to hcp Tl, hcp Cd, Mo's fitted energy and F₂'s fitted energy.", "Our list of phases has no other structure of this formula, so none was compared.", "The gap in r²SCAN+U may be too narrow, but a U on Mo or W can also open a gap in a crystal that is really a metal.", "r²SCAN+U can choose the wrong magnetic order, or give one to a crystal that really has none."], "caution": "Some of these results are doubtful; see the notes after them.", "structure": {"cell": {"a": 5.847, "c": 11.402}, "sites": [["Tl", "2b", 0, 0, 0], ["Cd", "2c", "1/3", "2/3", 0.25], ["Mo", "2d", "2/3", "1/3", 0.25], ["F", "12i", 0.0218, 0.3799, 0.6531]], "relaxed_in": "r²SCAN+U (U = 2.7 eV on Mo)", "before_relaxation": {"source": "a calculated one from the Alexandria database", "space_group": "P-31c", "cell": {"a": 5.99, "c": 11.249}, "sites": [["Tl", "2b", 0, 0, 0], ["Cd", "2c", "1/3", "2/3", 0.25], ["Mo", "2d", "2/3", "1/3", 0.25], ["F", "12i", 0.0215, 0.3818, 0.6506]]}}, "values": {"formation_energy_eV_per_atom": -2.484, "energy_above_hull_meV_per_atom": 41, "band_gap_eV": 3.26, "gap_is_direct": false, "least_direct_gap_eV": 3.45, "density_g_per_cm3": 5.18, "volume_Å3_per_atom": 18.75, "magnetic_order": "ferromagnetic", "kind_of_order_is_decided_in_this_method": false, "net_moment_μB_per_formula_unit": 3.0, "formation_energy_with_spin_orbit_eV_per_atom": -2.46, "band_gap_with_spin_orbit_eV": 3.18, "dimensions_of_bonding": 3, "is_polar": false, "nearest_neighbours_Å": {"Mo–F": 2.07, "Cd–F": 2.25, "Tl–F": 2.78}, "neighbours": {"Tl": "6 F at 2.78 Å [TlF₆ octahedron, angles 85 to 95°]", "Cd": "6 F at 2.25 Å [CdF₆ octahedron, angles 74 to 98°]", "Mo": "6 F at 2.07 Å [MoF₆ octahedron, angles 81 to 94°]", "F": "1 Mo at 2.07 Å, 1 Cd at 2.25 Å (Mo–F–Cd 103°) and 1 Tl at 2.78 Å"}, "shortest_distances_of_other_pairs_Å": {"Cd–Mo": 3.38}, "lowest_mixture_of_other_formulas": [{"formula": "Tl2MoF5", "space_group": "C2/c", "share_of_atoms": 0.444, "formation_energy_eV_per_atom": -2.404, "structure_is_from": "Alexandria"}, {"formula": "CdF2", "space_group": "Fm-3m", "share_of_atoms": 0.333, "formation_energy_eV_per_atom": -2.509, "structure_is_from": "the Materials Project"}, {"formula": "MoF3", "space_group": "R-3c", "share_of_atoms": 0.222, "formation_energy_eV_per_atom": -2.795, "structure_is_from": "the Materials Project"}], "energy_above_that_mixture_meV_per_atom": 41}, "notes_on_the_results": {"notes": ["The lowest orders that were compared lie within 1 meV per magnetic atom of each other, so in this method the crystal would order only below about 10 K, if at all, unless other pairs of spins couple more strongly.", "Through its 6 F, Tl shares corners with 6 Cd and 6 Mo. Through its 6 F, Cd shares edges with 3 Mo, and corners with 6 Tl. Through its 6 F, Mo shares edges with 3 Cd, and corners with 6 Tl.", "The magnetic order is undecided, since the lowest states are too close to rank with confidence.", "The gap depends on the order: in r²SCAN+U and on the same k-points, another state, with opposed spins and no net moment, has a gap that is 0.11 eV wider.", "Occupations of the d shells' natural orbitals, out of 1 for each spin, with U = 2.7 eV on Mo: Mo, majority 0.98 × 3, 0.23 × 2 and minority 0.20 × 2, 0.09 × 2, 0.08.", "The band gap is indirect, from a point near k = (0.66, −0.33, 0.36) to Γ. Both edges of the gap belong to the majority spin. The least direct gap within one spin lies at Γ. Here k is in the reciprocal axes of the conventional cell."]}, "run_times": {"relaxation_and_ground_state": ["The learned potential PET-MAD, first guess at the structure, which DFT may not use (18 atoms): 19 s on 4 vCPUs (AMD EPYC).", "Our DFT code, r²SCAN+U single point, 3 runs (18 atoms, 32 k-points, spin-polarised): from 16 s (light settings) to 30 s on 4 vCPUs (Intel Xeon), summing to 62 s.", "Our DFT code, r²SCAN+U single point, 4 runs (36 atoms, 16 k-points, spin-polarised, light settings): 8 to 20 s each on 16 vCPUs, summing to 52 s.", "Our DFT code, r²SCAN+U relaxation, 3 runs (18 atoms, spin-polarised): from 17 s (32 k-points, 6 steps) to 21 s (150 k-points, 2 steps) on 16 vCPUs, summing to 56 s.", "Our DFT code, r²SCAN+U single point (18 atoms, 32 k-points, light settings): 7 s on 4 vCPUs (AMD EPYC).", "Our DFT code, r²SCAN+U single point with band energies, 3 runs (18 atoms, 150 k-points, spin-polarised): from 18 s (bands at 40 k-points) to 24 s (bands at 12 k-points) on 16 vCPUs (Intel Xeon), summing to 61 s.", "Our DFT code, r²SCAN+U single point with band energies (18 atoms, 32 k-points, bands at 12 k-points, spin-polarised): 34 s on 4 vCPUs (Intel Xeon).", "Our DFT code, r²SCAN+U+SOC single point with band energies (18 atoms, 32 k-points, bands at 12 k-points): 25 s on 16 vCPUs (AMD EPYC).", "Together these used 60 vCPU-minutes."]}}